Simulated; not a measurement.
{"formula": "AgZn2AlSe4", "space_group": "I-42m", "property": "point defect", "of": {"defect": "Se vacancy"}, "method": {"name": "DD-RSH-CAM supercell at one k-point, with the atoms held where r²SCAN left them after a search in PBEsol, and corrected for its size", "program": "VASP 6.6.1, with our DFT code for the band gap and the permittivities, and pydefect 0.10.1 for the correction", "known_error": "Seven anion vacancies' levels were 0.2 eV from measured ones on average."}, "notes": ["Charges from +2 to −4 were calculated, in a supercell of 48 atoms whose images lie 10.8 Å apart. There, at one mean-value k-point, away from Γ, VASP relaxed 20 defect structures with PBEsol, and then, with r²SCAN, the best at each charge that the defect held. A relaxation stops, often at its first step in the second functional, once it is predicted to gain under 4 meV more in the first or 8 meV in the second, and that gain is counted. One that runs out of steps may have up to 50 meV left. The size correction (after Kumagai and Oba) uses a static permittivity of 9.0 to 9.3 by axis.", "Only the nearest neighbours are listed, so longer bonds may be left out.", "The remaining notes are on the crystal's structure and ground state.", "r²SCAN puts Cu's and Ag's filled d levels too high, so such a compound's gap is typically 0.6 to 1.1 eV too narrow, and can close."], "caution": "Some of these results are doubtful; see the notes after them.", "structure": {"cell": {"a": 5.813, "c": 11.202}, "sites": [["Ag", "2a", 0, 0, 0], ["Zn", "4d", 0, 0.5, 0.25], ["Al", "2b", 0, 0, 0.5], ["Se", "8i", 0.2328, 0.2328, 0.3714]], "relaxed_in": "r²SCAN", "starting_structure": "a calculated one, made by putting other elements into a structure from the Materials Project or the Crystallography Open Database and relaxing it with the learned potential PET-OMat"}, "values": {"host_band_gap_eV": 2.84, "stable_charges": [2, 0, -1], "transition_levels": [{"charges": "+2/0", "above_valence_band_eV": 1.35, "below_conduction_band_eV": 1.49}, {"charges": "0/-1", "above_valence_band_eV": 2.75, "below_conduction_band_eV": 0.08}]}, "ground_state": {"method": "r²SCAN", "program": "our DFT code", "energy_above_hull_meV_per_atom": 10, "magnetic_order": "none"}, "notes_on_the_results": {"notes": ["VASP then ran DD-RSH-CAM on five of the defect's structures and on the perfect cell, with the atoms held. Those are the states that were stable in r²SCAN or might become so, and the hybrid hasn't tested any other charge. The valence-band top is the perfect cell's highest level, moved by r²SCAN's step from its k-point to the true top, and the gap of 2.8 eV is DD-RSH-CAM's by our DFT code. DD-RSH-CAM's share of exact exchange falls from 100% at short range to 16% at long range, which is the inverse of the crystal's electronic permittivity, and is half way between at 0.4 Å.", "As the Fermi level rises through the gap, the defect's charge goes from +2 to 0, then −1. (+2/0) lies 1.35 eV above the valence-band top and 1.49 eV below the conduction-band bottom. It takes more than one electron at once (negative U), and there the charge +1 lies 0.92 eV higher. (0/−1) lies 2.75 eV above the valence-band top and 0.08 eV below the conduction-band bottom.", "Counting from the valence-band top, the study from r²SCAN's energies, in HSE06's gap of 2.2 eV, has (+2/0) at 0.82 eV. That puts (+2/0) 1.39 eV below HSE06's conduction-band bottom.", "At a charge of +2, its nearest Al (at first 2.40 Å away) moves about 0.7 Å outwards, its 2 nearest Zn (at first 2.47 Å away) move about 0.7 Å outwards, and its nearest Ag (at first 2.63 Å away) moves about 0.5 Å outwards. At a charge of 0, one Ag atom nearby moves 1.6 Å towards the site, and then has 1 Al at 2.62 Å and 2 Zn at 2.80 Å. At a charge of −1, with one unpaired electron and 52% of the atoms' spin on one Al, one Ag and one Zn, one Ag atom nearby moves 1.7 Å towards the site, and then has 1 Al at 2.58 Å and 2 Zn at 2.64 Å.", "The level (0/−1) lies so near the conduction-band bottom that the charge −1 may not be stable."]}, "run_times": {"this_property": ["Our DFT code, r²SCAN DFPT permittivity and Born charges with their ground state (8 atoms, 75 k-points, 7×7×7 k-mesh for the density and further k-points of its own for the field's response): 2.0 min on 4 vCPUs (AMD EPYC).", "Our DFT code, RPA@r²SCAN dielectric matrix at one q-point with its ground state (8 atoms, 4 k-points, 789 empty bands, 150 eV screening cutoff): 9 s on 16 vCPUs (AMD EPYC).", "Our DFT code, DD-RSH-CAM single point (8 atoms, 75 k-points): 40 s on 16 vCPUs (AMD EPYC).", "Our DFT code, DD-RSH-CAM's screened stand-in single point with band energies (8 atoms, 75 k-points, bands at 3 k-points): 47 s on 16 vCPUs (AMD EPYC).", "Our DFT code, r²SCAN single point (8 atoms, 75 k-points): 8 s on 4 vCPUs (Intel Xeon Platinum 8488C).", "Our DFT code, HSE06 single point with band energies (8 atoms, 75 k-points, bands at 3 k-points): 44 s on 16 vCPUs (Intel Xeon).", "Our DFT code, r²SCAN single point with band energies (8 atoms, 5×5×5 k-mesh, bands at 4 k-points): 10 s on 4 vCPUs (Intel Xeon).", "Our DFT code, r²SCAN DFPT Γ-point phonons, permittivity and Born charges with their ground state (8 atoms, 75 k-points, 7×7×7 k-mesh for the density and further k-points of its own for the field's response): 45 s on 16 vCPUs (AMD EPYC).", "pydefect, finite-size charge corrections, 27 runs: 2 to 3 s each on 4 vCPUs (AMD EPYC), summing to 57 s.", "Its runs, timed or not, include those on the perfect crystal, and the semilocal search for the defect's structures."]}}